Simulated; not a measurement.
{"formula": "C7H8BrNO2", "space_group": "P2_1/c", "property": "Bader charges", "method": {"name": "r²SCAN+rVV10, with Bader's analysis of the density", "program": "our DFT code", "known_error": "In our tests on over 100 crystals, our DFT code's and VASP's mean charges of an element differed by 0.01 e in the median, and by about 0.3 e at most, in perchlorates, where our DFT code's match a calculation with all the electrons."}, "notes": ["Sites are numbered by element in the order of the structure's list, and are given only where an element's atoms differ by 0.05 e or more.", "A Bader charge is not an oxidation state: in a salt it's usually smaller, and in an alloy it also counts how the atoms share the space.", "Our own script averages the atoms' charges, and gives any maximum of the density on a bond between two like atoms of a non-metal or metalloid to those atoms.", "The remaining notes are on the crystal's structure and ground state.", "In a crystal of molecules, the gap in r²SCAN+rVV10 was typically 35 to 45% narrower than by G₀W₀ in our tests."], "structure": {"cell": {"a": 5.908, "b": 8.238, "c": 16.034, "beta": 97.31}, "sites": [["C", "4e", 0.0304, 0.112, 0.128], ["C", "4e", 0.0802, 0.7099, 0.0165], ["C", "4e", 0.126, 0.2051, 0.9961], ["C", "4e", 0.14, 0.626, 0.0978], ["C", "4e", 0.172, 0.6996, 0.3819], ["C", "4e", 0.183, 0.1163, 0.069], ["C", "4e", 0.2265, 0.7095, 0.9547], ["H", "4e", 0.022, 0.0956, 0.8065], ["H", "4e", 0.037, 0.0639, 0.2555], ["H", "4e", 0.2486, 0.5297, 0.7105], ["H", "4e", 0.2393, 0.209, 0.9479], ["H", "4e", 0.2862, 0.6952, 0.334], ["H", "4e", 0.3415, 0.0486, 0.08], ["H", "4e", 0.3423, 0.0261, 0.6577], ["H", "4e", 0.3839, 0.6406, 0.9639], ["O", "4e", 0.0373, 0.6553, 0.1581], ["O", "4e", 0.309, 0.5217, 0.0999], ["N", "4e", 0.0785, 0.0075, 0.2011], ["Br", "4e", 0.4184, 0.1599, 0.7743]], "relaxed_in": "r²SCAN+rVV10", "starting_structure": "a measured one from the Crystallography Open Database"}, "values": {"mean_charges_e": {"C": 0.27, "H": 0.32, "O": -1.24, "N": -1.2, "Br": -0.72}, "charges_of_unlike_sites_e": {"C1": 0.26, "C2": -0.02, "C3": -0.01, "C4": 1.66, "C5": -0.01, "C6": 0.01, "C7": -0.02, "H1": 0.49, "H2": 0.54, "H3": 0.49, "H4": 0.1, "H5": 0.11, "H6": 0.09, "H7": 0.61, "H8": 0.11, "O1": -1.27, "O2": -1.21}, "mean_basin_volumes_Å3": {"C": 9.9, "H": 4.4, "O": 16.6, "N": 12.9, "Br": 39.8}}, "ground_state": {"method": "r²SCAN+rVV10", "program": "our DFT code", "energy_above_hull_meV_per_atom": 167, "magnetic_order": "none"}, "notes_on_the_results": {"notes": ["The remaining notes are on the crystal's structure and ground state.", "Its volume ends 5% smaller than in the measured structure from which it began. The calculation leaves out thermal and zero-point expansion."]}, "run_times": {"this_property": ["Our DFT code, r²SCAN+rVV10 single point with Bader charges (76 atoms, 60 k-points): 84 s on 16 vCPUs (Intel Xeon)."]}}